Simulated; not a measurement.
{"formula": "Ca3P4", "space_group": "Fdd2", "property": "relaxed structure and formation energy", "method": {"name": "r²SCAN", "program": "dft", "known_error": "On compounds other than oxides and halides in our tests, it missed measured formation enthalpies by 0.06 eV per atom and volumes by 1.6% on average. Its competing phases and elements may have used one too. Put on one zero, their energies agreed within 0.13 meV per atom in nine of ten, but about one magnetic run in fifty ended in another state."}, "notes": ["A learned potential took the relaxation's first steps, and DFT finished it. No distortion of lower symmetry was looked for, except any that an order of spins or orbitals brings, so the crystal may be unstable against one.", "The hull is built from a list of measured and predicted phases of these elements, in the same method. Most of those were relaxed by a learned potential and then loosely by DFT, which in a few left the potential's cell as it was.", "A label such as Ca1 counts that element's sites, in the structure's order.", "The formation energy is relative to fcc Ca and black P (measured enthalpies usually start from red P or else from white P, which lies higher).", "Our list of phases has no other structure of this formula, so none was compared."], "structure": {"cell": {"a": 13.7, "b": 16.463, "c": 5.55}, "sites": [["Ca", "8a", 0, 0, 0], ["Ca", "16b", 0, 0.168, 0.481], ["P", "16b", 0.0833, 0.4991, -0.0003], ["P", "16b", 0.088, 0.3283, 0.4908]], "relaxed_in": "r²SCAN", "before_relaxation": {"source": "a guess, made by putting other elements into another crystal's structure, and relaxing or resizing it with learned potentials", "space_group": "Fdd2", "cell": {"a": 13.729, "b": 16.58, "c": 5.559}, "sites": [["Ca", "8a", 0, 0, 0], ["Ca", "16b", 0, 0.1681, 0.4798], ["P", "16b", 0.0832, 0.4989, 0.0007], ["P", "16b", 0.0893, 0.328, 0.4898]]}}, "values": {"formation_energy_eV_per_atom": -1.134, "energy_above_hull_meV_per_atom": 25, "cohesive_energy_eV_per_atom": 3.96, "band_gap_eV": 1.09, "gap_is_direct": false, "least_direct_gap_eV": 1.31, "density_g_per_cm3": 2.59, "volume_Å3_per_atom": 22.35, "magnetic_order": "none", "dimensions_of_bonding": 3, "is_polar": true, "nearest_neighbours_Å": {"P–P": 2.22, "Ca–P": 2.89}, "neighbours": {"Ca1": "8 P (2 at 2.89, 4 at 3.00 and 2 at 3.07 Å)", "Ca2": "8 P at 2.90 to 3.08 Å", "P1": "2 P at 2.22 and 2.28 Å (119° apart) and 6 Ca at 2.95 to 3.04 Å", "P2": "1 P at 2.22 Å and 6 Ca at 2.89 to 3.08 Å"}, "shortest_distances_of_other_pairs_Å": {"Ca–Ca": 3.84}, "lowest_mixture_of_other_formulas": [{"formula": "Ca5P8", "space_group": "C2/m", "share_of_atoms": 0.619, "formation_energy_eV_per_atom": -1.081, "structure_is_from": "the Materials Project"}, {"formula": "CaP", "space_group": "P-62m", "share_of_atoms": 0.381, "formation_energy_eV_per_atom": -1.283, "structure_is_from": "the Materials Project"}], "energy_above_that_mixture_meV_per_atom": 25}, "notes_on_the_results": {"notes": ["Through its 8 P, Ca1 shares faces with 6 Ca, edges with 6 Ca, and corners with 8 Ca. Through its 8 P, Ca2 shares faces with 7 Ca, edges with 5 Ca, and corners with 8 Ca.", "The relaxed crystal is itself among the listed phases, one built by analogy with a form of Eu₃P₄.", "No moments survive from a start with parallel spins.", "The band gap is indirect, from a point near k = (0, 0, 0.49) to a point near k = (0.83, 0, 0). The least direct gap lies at Γ. Here k is in the reciprocal axes of the conventional cell.", "At its size, the gap in r²SCAN is typically 20 to 40% too narrow, by our tests, and can be under half the real one."]}, "run_times": {"relaxation_and_ground_state": ["The learned potential PET-MAD, first guess at the structure, which DFT may not use (14 atoms): 12 s on 4 vCPUs (AMD EPYC).", "r²SCAN single point, 2 runs (14 atoms): 25 s (32 k-points, spin-polarised) and 35 s (160 k-points) on 4 vCPUs (AMD EPYC).", "r²SCAN relaxation (14 atoms, 32 k-points, 5 steps): 21 s on 4 vCPUs (AMD EPYC).", "r²SCAN single point with band energies, 3 runs (14 atoms, 32 k-points): from 19 s (bands at 15 k-points) to 35 s (bands at 45 k-points) on 4 vCPUs (AMD EPYC), summing to 81 s.", "Together these used 12 vCPU-minutes."]}}